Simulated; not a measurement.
{"film": "amorphous InGaZnO₄ of low density (4.75 g/cm³)", "defect": "an oxygen vacancy", "method": "Plane-wave PAW DFT in VASP 6.6.1, with the potentials In_d, Ga_d_GW, Zn, O and H, at 450 eV, in a periodic amorphous cell of about 72 metal atoms, made self-consistent at the one k-point (¼, ¼, ¼). Each run begins with a rough one in PBEsol, which in a charged cell gives a BRMIX warning, as it starts from neutral atoms. Every run is a single point at a structure that r²SCAN relaxed in our DFT code, in a cell that a learned potential had quenched. A defect's structure is a minimum from a search about one site. It needn't be the lowest there, nor its charge the stable one. The cell has one defect for about 100 O, and a uniform background cancels any charge. Its O are matched to the perfect film's by the least movement, which also names any vacant site, and a distance from the defect is from the nearest of that site and its H. r²SCAN and LAK are meta-GGAs, and HSE06 is a screened hybrid. A shift is a core electron's binding energy, as XPS sees it, less its element's mean in the perfect cell. An initial-state shift has no hole, and is that of the depth of r²SCAN's 1s level, for the metals too. A shift with the hole comes from the cost in total energy of taking an electron from one atom's O 1s, In 3d, Ga 2p or Zn 2p shell and out of the cell, while the valence electrons relax, without spin, and the atoms and the other core electrons are held. That cost less the 1s level's depth is set against its mean over eight O, or two atoms of that metal, drawn at random from the perfect cell, and the difference is added to the initial-state shift. A defect's cell is aligned with the perfect one on the levels of the half of the atoms that lie furthest from the defect. The atoms described are any hydroxyl's O, the nearest metal to any H on metal and, where electrons are trapped, the nearby metal or pair of metals whose spheres gain most s electrons in r²SCAN. Beside an H, those must also match the metals that hold the electrons in our DFT code. If that leaves no O or no metal, the most changed one is added, which is that within 4 Å whose 1s level the defect moves most, up or down. In, Ga and Zn count as bonded to O within 2.65, 2.35 and 2.5 Å, and to H within 2.45, 2.2 and 2.25, and H to O within 1.3.", "film's_making": "The film is modelled by 8 cubic, periodic and stoichiometric cells of 168 atoms, with no surface and no hydrogen of their own. A learned potential cooled each from a melt, at 10 K/ps from 1,900 to 700 K, in a swollen box that it then released, which left it less dense, with wider voids. r²SCAN relaxed the cells to zero pressure, though a cube keeps a shear stress of about 1 GPa, and aged them: it put a vacancy (neutral, and +2) or a proton at each O, or a hydride beside each metal atom, relaxed, undid that and relaxed again, and kept any form that was over 0.04 eV lower with no O–O or metal–metal bond. A wider search can still find lower ones. A sputtered or ALD film isn't made so, and its structure may differ.", "known_errors": "An initial-state shift can have the wrong sign beside a defect: in our first 450 or so defects, r²SCAN's hole added 0.4 to 1.0 eV at a hydroxyl, and took 0.3 to 1.0 eV from a metal with trapped electrons, 0.2 ± 0.1 from a hydride's metal and 0.1 ± 0.2 from an O beside a vacancy. Beside a charged defect that was alone, with no free carriers, the shifts would be roughly 0.2 eV higher for each positive charge and lower for each negative one, which can be 100% of them, and that isn't added. The few drawn atoms leave the zero of the shifts with a hole unsure by about 0.04 eV, or 8% of a shift of 0.5 eV. In five defects' cells, a cutoff of 600 eV or four k-points moved r²SCAN's shifts by at most 0.01 eV, or 2% of their mean size. Between gases, such shifts were within about 5% of those of PySCF with all electrons, though each metal had only two or three gases. No larger cell was tried, and no second code has repeated a film.", "lab_check": "Against hydroxyls' measured O 1s shifts in eight crystalline hydroxides and oxyhydroxides, r²SCAN's were 14% (0.16 eV) off on average, mostly too small, which passes our bar of 25%. LAK's and HSE06's were 12% off. In amorphous InGaZnO₄, ZnGa₂O₄ and ZnAl₂O₄, seven separations of O 1s from a metal's line, less the same in that metal's own oxide, were 92% (0.23 eV) off in r²SCAN, which misses that bar, though the sources themselves scatter by 0.1 to 0.3 eV. The shifts of metal–metal bonds in GaSe and InSe had the right sign and were 33% too small, but are too few for a test. No shift at a vacancy or a hydride was checked.", "series": "XPS shifts: oxygen vacancies in amorphous InGaZnO₄ of low density (4.75 g/cm³)", "cell": {"name": "cell 6, site 102", "atoms_with_no_defect": "In24 Ga24 Zn24 O96", "side_Å": 13.84, "film's_density_g/cm³": 4.75}, "charge": "0", "metals_about_the_vacant_site_in_the_perfect_film": "In2GaZn", "atoms_within_4_Å_of_the_defect_or_described_below,_by_their_numbers_in_this_cell,_xyz_in_Å": "the vacant site: 0.00 0.00 0.00; Zn 54: -0.57 1.21 1.27; Ga 34: 1.54 0.96 -0.59; In 1: 0.01 -1.65 1.96; In 15: -1.90 -1.34 -1.11; O 75: -1.58 2.20 -0.24; O 130: 2.17 -0.40 -1.80; O 141: -1.51 -2.35 0.69; O 72: 0.64 0.28 2.80; O 110: 1.97 -1.68 1.36; O 77: -0.49 -1.76 -2.60; Ga 40: -1.73 2.00 -2.03; O 120: 3.20 0.88 0.40; O 107: -2.17 0.66 2.48; O 154: -2.41 0.27 -2.35; Zn 65: 2.97 -1.81 -0.26; O 139: 1.82 2.53 -1.60; In 11: 2.66 0.19 2.34; O 78: -3.71 -0.79 0.09; O 122: -0.73 3.05 2.22; In 8: 1.45 -2.15 -2.94; O 73: -0.51 1.86 -3.45", "about_this_form": ["In r²SCAN this form's highest filled level lies 0.3 to 0.7 eV under the conduction edge. "], "atoms": [{"line": "O 1s of atom 141", "is": "the most changed O within 4 Å", "neighbours_(and_how_many_O_each_metal_has)": "Zn at 1.91 Å (3 O), In at 2.10 Å (5 O), In at 2.10 Å (4 O)", "from_the_defect_Å": 2.87, "in_the_perfect_film": "Zn at 1.90 Å (3 O), In at 2.10 Å (5 O), In at 2.10 Å (6 O)", "moved_from_there_Å": 0.19, "initial-state_shift_in_r²SCAN_eV": 0.51, "of_which_the_change_from_the_perfect_film_eV": 0.54, "shift_with_the_hole_eV": {"r²SCAN": 0.17, "LAK": 0.15, "HSE06": 0.19}}, {"line": "Ga 2p of atom 34", "is": "a metal with a share of the trapped electrons", "neighbours": "O at 1.89, 1.93 and 1.94 Å; nearest metal Zn at 2.82 Å", "from_the_defect_Å": 1.9, "in_the_perfect_film": "O at 1.85, 1.85, 1.88 and 1.88 Å; nearest metal Zn at 3.20 Å", "moved_from_there_Å": 0.26, "s_electrons_gained_in_r²SCAN": 0.11, "initial-state_shift_in_r²SCAN_eV": -0.09, "of_which_the_change_from_the_perfect_film_eV": -0.15, "shift_with_the_hole_eV": {"r²SCAN": -0.93, "LAK": -0.92, "HSE06": -1.01}}], "other_atoms_within_4_Å": {"columns": "the atom (and its neighbours), its distance from the defect in Å, its initial-state shift in r²SCAN, and the change in that from the perfect film, in eV", "rows": ["Zn 54 (4 O, was 5 O) 1.85 0.35 0.63", "In 1 (4 O, was 5 O) 2.57 0.27 0.28", "In 15 (5 O, was 6 O) 2.57 0.17 0.38", "O 75 (InGaZn) 2.72 -0.44 0.14", "O 130 (In2GaZn) 2.85 -0.02 0.02", "O 72 (In2Zn2) 2.89 -0.35 0.16", "O 110 (In2Zn) 2.92 -0.52 0.06", "O 77 (In3) 3.18 0.13 0.20", "Ga 40 (4 O) 3.33 -0.21 0.03", "O 120 (InGa2) 3.35 -0.23 -0.29", "O 107 (InZn3) 3.36 -0.13 0.10", "O 154 (In2Ga, was In3Ga) 3.37 -0.19 0.06", "Zn 65 (4 O) 3.49 -0.30 -0.36", "O 139 (InGaZn) 3.50 -0.31 -0.16", "In 11 (5 O) 3.55 -0.47 -0.02", "O 78 (In2Zn2) 3.79 0.08 0.28", "O 122 (In2Zn2) 3.84 -0.23 -0.04", "In 8 (5 O) 3.92 0.21 0.05", "O 73 (InGaZn2) 3.96 0.04 0.01"]}, "initial-state_shifts_in_r²SCAN_of_the_cell's_95_O": {"mean_change_from_the_perfect_film_of_the_13_within_4_Å_eV": 0.08, "greatest_eV": {"here": 0.9, "at_the_same_sites_in_the_perfect_film": 1.05}, "number_over_+0.8_eV": {"here": 1, "at_the_same_sites_in_the_perfect_film": 2}}, "mean_seconds_for_one_hole_on_16_vCPUs,_with_the_last_two_starting_from_r²SCAN's_orbitals": {"the start in PBEsol": 334, "r²SCAN": 552, "LAK": 640, "HSE06": 2628}, "run_times": ["r²SCAN ground state, with core levels and field gradients, in VASP, 2 runs (167 to 168 atoms): 941 to 1,453 s each on 16 vCPUs (AMD EPYC, Intel Xeon).", "single points with a core hole in r²SCAN, then LAK, then HSE06, in VASP, 2 runs (167 atoms): 3,976 to 4,336 s each on 16 vCPUs (Intel Xeon).", "LAK ground state, with core levels and field gradients, in VASP (167 atoms): 761 s on 16 vCPUs (AMD EPYC).", "HSE06 ground state, with core levels and field gradients, in VASP (167 atoms): 2,610 s on 16 vCPUs (Intel Xeon)."]}